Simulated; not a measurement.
{"formula": "Fr5ReO6", "space_group": "C2/m", "property": "spin–orbit splittings at the band edges", "method": {"name": "r²SCAN with spin–orbit coupling", "program": "dft", "known_error": "In our tests on 11 semiconductors with no atom heavier than tellurium, r²SCAN's split-off energies were typically 5% under the measured ones (in Carrier and Wei, arXiv:cond-mat/0403409), while its gaps are usually too narrow, and its spin splittings have had only one test against measurement (Sakano et al., arXiv:1205.3005)."}, "notes": ["The bands, and so the gap, were made self-consistent with spin–orbit coupling, with no atom moved.", "The crystal has an inversion, which with time reversal keeps every level twofold, so no band's spins are split.", "Coordinates of k are in the reciprocal axes of the conventional cell.", "The remaining notes are on the crystal's structure and ground state.", "Nearly all the compounds of Fr from which the hull is built are copies of like elements' compounds, so a missing competing phase is likelier than usual.", "The gap in r²SCAN is typically 20 to 30% too narrow, by our tests."], "values": {"r²SCAN_gap_without_the_coupling_eV": 2.32, "r²SCAN_gap_with_the_coupling_eV": 2.32, "valence_top_at": "near k = (0.12, 0, 0.31)", "conduction_bottom_at": "Γ", "valence_spin_splitting_meV": 0, "valence_spin_splitting_coefficient_α_eV_Å": 0, "conduction_spin_splitting_meV": 0, "conduction_spin_splitting_coefficient_α_eV_Å": 0}, "structure": {"cell": {"a": 7.073, "b": 12.408, "c": 6.81, "beta": 109.32}, "sites": [["Fr", "2a", 0, 0, 0], ["Fr", "4g", 0, 0.3397, 0], ["Fr", "4h", 0, 0.1679, 0.5], ["Re", "2d", 0, 0.5, 0.5], ["O", "4i", 0.3391, 0, 0.6776], ["O", "8j", 0.1659, 0.3923, 0.6689]], "relaxed_in": "r²SCAN", "starting_structure": "a guess, made by putting other elements into another crystal's structure, with its cell estimated from like compounds, by learned potentials and a fit to DFT's volumes"}, "ground_state": {"method": "r²SCAN", "program": "dft", "energy_above_hull_meV_per_atom": 16, "magnetic_order": "none"}, "notes_on_the_results": {"notes": ["Without the coupling, neither edge is a threefold level that lies clear of the other bands, so no split-off energy is given."]}, "run_times": {"this_property": ["r²SCAN+SOC single point with band energies (12 atoms, 36 k-points, with a search for the band edges over many further k-points): 3.0 min on 16 vCPUs (AMD EPYC)."]}}